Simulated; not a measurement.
{"formula": "Sn2SiF8", "space_group": "C2/m", "property": "relaxed structure and formation energy", "method": {"name": "r²SCAN+rVV10", "program": "dft", "known_error": "On layered crystals in our tests, it missed measured formation enthalpies by 0.08 eV per atom and volumes by 1.9% on average; but in 131 F-rich crystals, r²SCAN+rVV10, mostly without a U, made every volume smaller than the measured one, by 6% on average. Its competing phases and elements may have used any of our builds. Put on one zero, their energies agreed within 0.13 meV per atom in nine of ten, but about one magnetic run in fifty ended in another state."}, "notes": ["The values with spin–orbit coupling rest on a further run, with no atom moved. All the others leave it out.", "The hull is built from a list of measured and predicted phases of these elements, in the same method. Most of those were relaxed by a learned potential and then loosely by DFT, which in a few left the potential's cell as it was.", "A label such as F1 counts that element's sites, in the structure's order.", "The formation energy is relative to grey Sn, diamond Si and F₂ molecules.", "Our list of phases has no other structure of this formula, so none was compared.", "The gap of a halide in r²SCAN+rVV10 is typically 25 to 35% too narrow, by our tests."], "caution": "Some of these results are doubtful; see the notes after them.", "values": {"formation_energy_eV_per_atom": -2.889, "energy_above_hull_meV_per_atom": 25, "cohesive_energy_eV_per_atom": 4.6, "band_gap_eV": 4.58, "gap_is_direct": false, "least_direct_gap_eV": 4.59, "density_g_per_cm3": 4.18, "volume_Å3_per_atom": 15.07, "magnetic_order": "none", "formation_energy_with_spin_orbit_eV_per_atom": -2.883, "band_gap_with_spin_orbit_eV": 4.55, "least_direct_gap_with_spin_orbit_eV": 4.56, "dimensions_of_bonding": 2, "is_polar": false, "nearest_neighbours_Å": {"Si–F": 1.68, "Sn–F": 2.09}, "neighbours": {"Sn": "5 F at 2.09 to 2.42 Å", "Si": "6 F (2 at 1.68 and 4 at 1.70 Å) [SiF₆ octahedron]", "F1": "1 Si at 1.68 Å and 1 Sn at 2.42 Å (Si–F–Sn 151°)", "F2": "2 Sn at 2.09 and 2.23 Å (108° apart)", "F3": "1 Si at 1.70 Å and 1 Sn at 2.35 Å (Si–F–Sn 148°)"}, "shortest_distances_of_other_pairs_Å": {"Sn–Sn": 3.51, "Sn–Si": 3.9}, "lowest_mixture_of_other_formulas": [{"formula": "SnSiF6", "space_group": "C2/c", "share_of_atoms": 0.727, "formation_energy_eV_per_atom": -3.09, "structure_is_by_analogy": true}, {"formula": "SnF2", "space_group": "Pbcn", "share_of_atoms": 0.273, "formation_energy_eV_per_atom": -2.446, "structure_is_from": "our own calculations"}], "energy_above_that_mixture_meV_per_atom": 25}, "structure": {"cell": {"a": 9.363, "b": 6.965, "c": 5.282, "beta": 105.7}, "sites": [["Sn", "4i", 0.3515, 0, 0.7142], ["Si", "2a", 0, 0, 0], ["F", "4i", 0.1092, 0, 0.7936], ["F", "4i", 0.402, 0, 0.1254], ["F", "8j", 0.1086, 0.1716, 0.1867]], "relaxed_in": "r²SCAN+rVV10", "before_relaxation": {"source": "a calculated one from the Alexandria database", "space_group": "C2/m", "cell": {"a": 10.003, "b": 7.187, "c": 5.097, "beta": 107.4}, "sites": [["Sn", "4i", 0.3458, 0, 0.7141], ["Si", "2a", 0, 0, 0], ["F", "4i", 0.1113, 0, 0.8059], ["F", "4i", 0.4168, 0, 0.162], ["F", "8j", 0.1014, 0.1696, 0.2102]]}}, "notes_on_the_results": {"notes": ["A learned potential took the relaxation's first steps, and DFT finished it. Its relaxation looked for no distortion of lower symmetry, except any that an order of spins or orbitals brings. A separate calculation of its harmonic phonons, in the same method, gave an imaginary mode. That may mean that the crystal would distort at 0 K. These values are for the structure as given.", "Through its 5 F, Sn shares an edge with 1 Sn, and corners with 3 Si. Through its 6 F, Si shares corners with 6 Sn.", "The strongest bonds, judged by their lengths, form layers, and the shortest contact between those is F–F at 3.22 Å.", "The SnF₂ in the mixture lies 5 meV per atom below a measured form, which is in space group C2/c (COD 1523455).", "No moments survive from a start with parallel spins.", "The band gap is indirect, from a point near k = (0.76, 0.27, −0.43) to the zone-boundary point k = (1, 0, −0.5). At their nearest, the two edges' k-points lie 0.30 Å⁻¹ apart. The least direct gap lies at the zone-boundary point k = (1, 0, −0.5). Here k is in the reciprocal axes of the conventional cell."]}, "run_times": {"relaxation_and_ground_state": ["The learned potential PET-MAD, first guess at the structure, which DFT may not use (11 atoms): 11 s on 4 vCPUs (AMD EPYC).", "r²SCAN+rVV10 single point, 2 runs (11 atoms): 7 s (45 k-points) and 12 s (60 k-points, spin-polarised) on 4 vCPUs (AMD EPYC).", "r²SCAN+rVV10 relaxation, 2 runs (11 atoms): 11 s (60 k-points, 10 steps) and 13 s (256 k-points, 2 steps) on 16 vCPUs (AMD EPYC).", "r²SCAN+rVV10 single point with band energies (11 atoms, 60 k-points, bands at 118 k-points): 7 s on 16 vCPUs (AMD EPYC).", "r²SCAN+rVV10 single point with band energies, 2 runs (11 atoms, 60 k-points): 8 s (bands at 15 k-points) and 11 s (bands at 33 k-points) on 4 vCPUs (AMD EPYC).", "r²SCAN+rVV10+SOC single point with band energies (11 atoms, 45 k-points, bands at 12 k-points): 13 s on 16 vCPUs (AMD EPYC).", "Together these used 15 vCPU-minutes."]}}